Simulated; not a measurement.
{"formula": "SrMg2Bi2", "space_group": "P-3m1", "property": "point defect", "of": {"defect": "interstitial Mg"}, "method": {"name": "r²SCAN+rVV10 supercell at one k-point, searched from several starting structures in PBEsol, corrected for its size, and set against HSE06's band edges", "program": "VASP 6.6.1, with our DFT code for the band edges and the permittivity, and pydefect 0.10.1 for the correction"}, "notes": ["Charges from +2 to 0 were calculated, in a supercell of 50 atoms whose images lie 11.5 Å apart. There, at one mean-value k-point, away from Γ, VASP relaxed six defect structures with PBEsol, and then, with r²SCAN+rVV10, the best at each charge that the defect held. A relaxation stops, often at its first step in the second functional, once it is predicted to gain under 4 meV more in the first or 8 meV in the second, and that gain is counted. One that runs out of steps may have up to 50 meV left. The size correction (after Kumagai and Oba) uses a static permittivity of 15.0 to 16.3 by axis.", "Only its likeliest places were calculated, so a lower one may have been missed. Only the nearest neighbours are listed, so longer bonds may be left out.", "The remaining notes are on the crystal's structure and ground state.", "The ground state's two gaps alone don't show whether spin–orbit coupling has inverted the bands.", "Without spin–orbit coupling, the gap in r²SCAN+rVV10 of a compound of Pb, Bi or Po can be far wider than the real one, as it is in PbTe and Bi₂Te₃.", "With spin–orbit coupling a gap in r²SCAN+rVV10 is usually too narrow, unless the bands are inverted, so it needn't be nearer the real one than the gap without."], "caution": "Some of these results are doubtful; see the notes after them.", "structure": {"cell": {"a": 4.798, "c": 7.936}, "sites": [["Sr", "1a", 0, 0, 0], ["Mg", "2d", "1/3", "2/3", 0.3742], ["Bi", "2d", "1/3", "2/3", 0.7467]], "relaxed_in": "r²SCAN+rVV10", "starting_structure": "a calculated one from the Materials Project"}, "values": {"host_band_gap_eV": 1.13, "stable_charges": [2, 1, 0], "further_charges_may_be_stable": true, "transition_levels": [{"charges": "+2/+1", "above_valence_band_eV": 0.45, "below_conduction_band_eV": 0.68}, {"charges": "+1/0", "above_valence_band_eV": 0.74, "below_conduction_band_eV": 0.39}], "formation_energy_with_fermi_level_at_valence_band_top_eV": {"+2": -0.15, "+1": 0.3, "0": 1.04}, "formation_energy_with_fermi_level_in_mid_gap_eV": 0.86, "growth_for_these_energies": {"favours_the_defect": "most", "chemical_potentials_from_elements_at_0_K_eV": {"Mg": 0.0}, "in_equilibrium_with": ["elemental Mg"]}, "opposite_growth": {"chemical_potentials_from_elements_at_0_K_eV": {"Mg": -0.8}, "in_equilibrium_with": ["solid SrBi₂ (structure by analogy)"], "adds_to_formation_energy_eV": 0.8}, "unpaired_electrons": {"+2": 0, "+1": 1, "0": 0}}, "ground_state": {"method": "r²SCAN+rVV10", "program": "our DFT code", "energy_above_hull_meV_per_atom": 0, "magnetic_order": "none"}, "notes_on_the_results": {"notes": ["Aligned by the mean electrostatic potential, HSE06's valence-band top lies 0.15 eV below r²SCAN+rVV10's, and its conduction-band bottom 0.12 eV below r²SCAN+rVV10's, whose gap is 1.10 eV with the supercell's settings. These values leave out spin–orbit coupling, which narrows the ground state's gap by 0.57 eV. Unless it is said below, a deep level stays put while those edges move, so its depth changes by that edge's shift.", "At a charge of +1 and 0 the electron has a wide orbital made of the band's own states, so that electron's energy is counted from the conduction-band bottom, and moves with it from r²SCAN to HSE06.", "At a charge of +2, it has 6 Mg at 3.14 Å, 6 Bi at 3.27 to 3.34 Å and 2 Sr at 4.01 to 4.03 Å. At a charge of +1, with one unpaired electron and 34% of the atoms' spin on one Mg, it has 6 Mg at 3.11 Å, 6 Bi at 3.32 to 3.36 Å and 2 Sr at 3.98 Å. At a charge of 0, it has 6 Mg at 3.07 to 3.10 Å, 6 Bi at 3.37 Å and 2 Sr at 3.93 Å.", "The following capture's numbers are only for information, and aren't settled, since a carrier has a wide orbital, which so small a cell confines. At a charge of +2 the defect can capture an electron from the conduction-band bottom, which frees 0.68 eV. The atoms then move, by 2.2 amu^½ Å in mass-weighted distance, and give 0.12 eV to phonons, so the emission peaks at 0.55 eV. Of that relaxation, 0.05 eV is the correction for the cell's size, mostly for the ions' polarisation beyond it. The motion and its forces are only those within the cell. They relax too little within the cell for the phonons' energy to be told from noise, but by a classical estimate the band is 0.19 eV wide at half its height at 300 K. As it came, that energy is 16 meV, for a Huang–Rhys factor of 7.8, which is only for information. The two states' parabolas cross 0.63 eV up, which is the classical barrier to capture without light. Any error in HSE06's gap passes into these energies.", "No run was made at a negative charge, since the search stops where PBEsol shows no level of the defect's own for more electrons, so such a state isn't ruled out.", "With the Fermi level less than 0.07 eV above the valence-band top its energy is below zero, so it would form until it had pushed the Fermi level back."], "on_the_method": {"known_error": "This sort of defect wasn't checked systematically, but donors' levels deeper than 0.1 eV were 0.4 eV from measured ones on average, and anion vacancies' 0.6 eV; formation energies were 0.5 eV off for Schottky and Frenkel pairs, nearly all in halides, and a like calculation of neutral oxygen vacancies was 0.8 eV off."}}, "run_times": {"this_property": ["Our DFT code, r²SCAN single point, 2 runs (5 atoms): 4 s (75 k-points) and 8 s (288 k-points) on 4 vCPUs (AMD EPYC).", "Our DFT code, r²SCAN single point with band energies, 2 runs (5 atoms, 75 k-points): 6 s (bands at 19 k-points) and 8 s (bands at 68 k-points) on 4 vCPUs (AMD EPYC).", "Our DFT code, HSE06 single point with band energies (5 atoms, 144 k-points, bands at 1 k-point): 36 s on 16 vCPUs (AMD EPYC).", "Our DFT code, r²SCAN single point with band energies (5 atoms, 144 k-points, bands at 4 k-points): 7 s on 4 vCPUs (AMD EPYC).", "Our DFT code, r²SCAN DFPT Γ-point phonons, permittivity and Born charges with their ground state (5 atoms, 196 k-points, 847-point k-mesh for the density and further k-points of its own for the field's response): 48 s on 16 vCPUs (AMD EPYC).", "pydefect, finite-size charge corrections, 8 runs: 2 s each on 4 vCPUs (AMD EPYC), summing to 16 s.", "Its runs, timed or not, include those on the perfect crystal, and any on an element, but not those behind its hull of competing phases."]}}